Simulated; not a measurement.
{"subject": "Diffusion of one Mn adatom on bare TiC(100)", "series": ["Adatoms on bare TiC(100), in which the adatom changes", "Mn adatoms on bare faces of compounds and semiconductors, in which the substrate changes"], "substrate": "The cell has Ti₃₆C₃₆ and one adatom, in 9.17 × 9.17 Å at 90°, and is 22.0 Å high. The slab was cut from the bulk crystal, with 4 atomic layers. The lowest 2 are held at the bulk's places. Its lattice constants are r²SCAN+rVV10's. The clean slab was relaxed in each semilocal method, also from one random shake, which found nothing lower by over 0.02 eV.", "method": {"r²SCAN+rVV10": "Plane-wave PAW in the DFT code, with a cutoff of 510 eV (the middle of a smooth one), 4 × 4 k-points shifted off Γ, Gaussian smearing of 0.15 eV extrapolated to zero, and a dipole correction. Spin is collinear, with a free moment. Each site and saddle is converged to 0.03 eV/Å on DFT's own forces, and each saddle's DFT curvature along its path is negative or nearly zero, unless a doubt says otherwise. Forces had an SCF tolerance of 1e-6 eV an atom, which is looser than the default. Each energy had the default, and the program's search for lower electronic states.", "rev-vdW-DF2": "Converged in the same way in the same cell, with a cutoff of 420 eV. Its points began at r²SCAN+rVV10's, and it had no search of its own for other sites or paths.", "RPBE": "Converged in the same way in the same cell, with a cutoff of 420 eV. Its points began at r²SCAN+rVV10's, and it had no search of its own for other sites or paths.", "search": "The learned potential PET-OMat-S v1.0.0, corrected to this case's 17 r²SCAN+rVV10 points, proposed the structures. From 6 unlike places it found 2 sites and traced 2 paths between sites. Exchange with the surface's atoms isn't covered. Every energy here is DFT's, but which sites a saddle joins, and the stability of each point in other directions, rest on that corrected potential.", "left_out": "The energies have no zero-point or thermal part, and no spin–orbit coupling. The cell is neutral, and the surface has no defects but those named."}, "known_errors": ["Against 87 measured barriers on flat faces, mostly of metals, r²SCAN+rVV10's median error is 26% (0.08 eV), more often too high than too low, which misses our mark of 20%. Between cases that share an adatom or a substrate and differ by over 0.1 eV, it has the right order in 169 of 186 pairs, with a mean error of 47% of the mean difference. The measurements have errors too, and those of different laboratories sometimes differ severalfold. Only 9 of them aren't on metals (Ge(001), Si(001), TiO2(110), graphene), and there the median error is 31% (0.09 eV), or 26% in PBEsol.", "Against 26 measured adsorption energies of metal atoms, nearly all on metals, r²SCAN+rVV10's median error is 26% (0.53 eV; always guessing the measured median gives 15%), and it binds too strongly in 21. That misses our mark of 10%.", "A harder search from other starts, begun on another potential, was made for 19 random cases of this sort (4 slower ones, on the less symmetric faces above all, had not ended, and may do worse). It changed 1 of 18 barriers by over 0.03 eV (+0.12 eV), and 3 more had a value in only one of the searches. Rearranged structures are only met by chance, and it met one over 0.1 eV below the usual search's lowest in 4 of those cases. In one its lowest site was 0.1 eV (3%) lower.", "Thicker or wider slabs of this sort weren't tried with an adatom."], "meanings": "An adsorption energy is from the clean slab and the free atom, and is negative where the atom binds. A barrier for hopping is the highest saddle on the lowest route that was found from the adatom's lowest site to a copy of it, less that site's energy. A structure counts as rearranged, and not as a site, if an atom of the slab has left its place, or if the adatom lies over 2 Å below where it would touch the slab from above (by covalent radii).", "energies_eV": {"barrier for hopping, in the easiest direction": {"r²SCAN+rVV10": 0.271, "rev-vdW-DF2": 0.194, "RPBE": 0.186}, "adsorption energy": {"r²SCAN+rVV10": -1.994, "rev-vdW-DF2": -2.134, "RPBE": -1.556}}, "agreement_between_methods": ["The barrier for hopping spans 0.085 eV among these 3 methods, or 39% of their mean size.", "The adsorption energy spans 0.578 eV among these 3 methods, or 31% of their mean size.", "They agree on the sign of each energy that more than one of them gives."], "rates_per_second": {"about": "At 25, 100, 250 and 400 °C, for crossing one copy of that saddle from the site that its barrier counts from, by transition-state theory with no tunnelling or recrossing. Every method takes r²SCAN+rVV10's prefactors, which treat the adatom alone, on a held slab, as a quantum harmonic oscillator. The prefactors haven't been checked against measurements, and an error of 0.1 eV in a barrier changes a rate 49-fold at 25 °C and 5.6-fold at 400 °C.", "hopping, in the easiest direction": {"prefactor": "1.1e12, 1.1e12, 1.1e12, 1.1e12 (from vibrations of 1.5, 1.5 and 5.8 THz at the site, and 3.5 and 3.5 THz across the saddle)", "r²SCAN+rVV10": "2.9e7, 2.4e8, 2.7e9, 1.0e10", "rev-vdW-DF2": "5.8e8, 2.6e9, 1.5e10, 3.8e10", "RPBE": "7.9e8, 3.4e9, 1.8e10, 4.4e10", "fastest_over_slowest": "27, 14, 6.6, 4.3"}}, "routes_in_r²SCAN+rVV10": {"barrier for hopping, in the easiest direction": "Routes of this height span the whole plane. On the corrected potential one of them has 2 moves, of 1.6 and 1.6 Å, and advances by (0.0, 3.1) Å."}, "sites_and_saddles_in_r²SCAN+rVV10": {"lowest site": {"nearest_neighbours_A": "1 C at 2.04, 4 Ti at 3.14", "height_over_the_clean_slab's_outermost_atom_A": 2.14, "most_displaced_atom_of_the_slab": "C, by 0.10 Å", "adatom's_Bader_charge_e": 0.51, "adatom's_Hirshfeld_moment_muB": 5.35, "cell's_moment_muB": 5.79, "change_in_the_work_function_eV": -0.23, "atoms_around_the_adatom_A": "Mn 0.00 0.00 0.00; C 0.00 0.00 -2.04; Ti -1.55 -1.55 -2.25; Ti -1.55 1.55 -2.25; Ti 1.55 -1.55 -2.25; Ti 1.55 1.55 -2.25; C -3.06 0.00 -2.13; C 0.00 -3.06 -2.13; C 0.00 3.06 -2.13; C 3.06 0.00 -2.13"}, "saddle of the hop": {"energy_over_the_lowest_site_eV": 0.271, "nearest_neighbours_A": "1 C at 2.19, 1 C at 2.42, 2 Ti at 2.64", "height_over_the_clean_slab's_outermost_atom_A": 1.92, "most_displaced_atom_of_the_slab": "C, by 0.18 Å", "adatom's_Bader_charge_e": 0.61, "adatom's_Hirshfeld_moment_muB": 4.98, "cell's_moment_muB": 5.42, "change_in_the_work_function_eV": -0.44, "adatom's_rough_share_of_the_motion_along_the_path": 0.86, "atoms_around_the_adatom_A": "Mn 0.00 0.00 0.00; C 1.31 0.00 -1.75; C -1.67 0.00 -1.76; Ti -0.19 1.60 -2.09; Ti -0.19 -1.60 -2.09; Ti 2.87 1.53 -2.00; Ti 2.87 -1.54 -2.00; C 1.34 3.07 -1.94; C 1.34 -3.07 -1.94; C -1.71 3.06 -1.94; C -1.71 -3.07 -1.94; Ti -3.24 1.53 -2.00; Ti -3.24 -1.54 -2.00"}, "other site 1": {"energy_over_the_lowest_site_eV": 0.239, "nearest_neighbours_A": "2 C at 2.13, 2 Ti at 2.53", "height_over_the_clean_slab's_outermost_atom_A": 1.75, "most_displaced_atom_of_the_slab": "C, by 0.23 Å", "adatom's_Bader_charge_e": 0.75, "adatom's_Hirshfeld_moment_muB": 4.26, "cell's_moment_muB": 4.47, "change_in_the_work_function_eV": -1.05, "atoms_around_the_adatom_A": "Mn 0.00 0.00 0.00; C -1.48 0.00 -1.53; C 1.48 0.00 -1.53; Ti 0.00 1.64 -1.93; Ti 0.00 -1.63 -1.93; C 1.53 -3.07 -1.77; C -1.53 -3.07 -1.77; C 1.53 3.07 -1.77; C -1.53 3.07 -1.77; Ti 3.06 -1.54 -1.82; Ti 3.06 1.54 -1.82; Ti -3.06 -1.54 -1.82; Ti -3.06 1.54 -1.82"}}, "clean_surface": {"work_function_eV": {"r²SCAN+rVV10": 4.51, "rev-vdW-DF2": 4.66, "RPBE": 4.27}, "top_layer's_d_band_centre_from_the_Fermi_level_eV": {"r²SCAN+rVV10": {"Ti": 1.91}}}, "free_atom": {"moment_muB": {"r²SCAN+rVV10": 5.0, "rev-vdW-DF2": 5.0, "RPBE": 5.0}}, "notes_on_the_results": {"doubts": ["The methods give the adatom unlike spins at its lowest site, with 5.4 μB in r²SCAN+rVV10, 3.8 μB in rev-vdW-DF2 and 3.9 μB in RPBE."]}, "run_times": ["r²SCAN+rVV10 relaxation of a clean slab (72 atoms): 227 s on 16 vCPUs (AMD EPYC).", "search for sites and paths on the learned potential PET-OMat-S v1.0.0 (73 atoms): 44 s on 8 vCPUs (Intel Xeon).", "r²SCAN+rVV10 single points that steer the search in the DFT code, 3 runs (73 atoms): 13 to 18 s each on one H100.", "search for sites and paths on the learned potential PET-OMat-S v1.0.0, corrected to the DFT points so far, 2 runs (73 atoms): 73 to 85 s each on 8 vCPUs (Intel Xeon).", "r²SCAN+rVV10 points that settle a minimum, and its search for lower states, in the DFT code, 2 runs (73 atoms): 37 to 40 s each on one H100.", "r²SCAN+rVV10 points that settle a saddle, and its search for lower states, in the DFT code (73 atoms): 61 s on one H100.", "r²SCAN+rVV10 single point of a clean slab, with the search for lower states, in the DFT code (72 atoms): 407 s on 16 vCPUs (Intel Xeon).", "r²SCAN+rVV10 states of a free atom in the DFT code (1 atoms): 39 s on 8 vCPUs (AMD EPYC).", "r²SCAN+rVV10 single points for the adatom's vibrations in the DFT code, 2 runs (73 atoms): 39 to 42 s each on one H100.", "rev-vdW-DF2 relaxation of a clean slab, 2 runs (72 atoms): 14 to 147 s each on 16 vCPUs (AMD EPYC).", "rev-vdW-DF2 single point of a clean slab, with the search for lower states, in the DFT code (72 atoms): 226 s on 16 vCPUs (Intel Xeon).", "rev-vdW-DF2 states of a free atom in the DFT code (1 atoms): 22 s on 8 vCPUs (AMD EPYC).", "rev-vdW-DF2 points that settle a minimum, and its search for lower states, in the DFT code, 2 runs (73 atoms): 35 s each on one H100.", "rev-vdW-DF2 points that settle a saddle, and its search for lower states, in the DFT code (73 atoms): 50 s on one H100.", "RPBE relaxation of a clean slab, 2 runs (72 atoms): 15 to 129 s each on 16 vCPUs (AMD EPYC).", "RPBE single point of a clean slab, with the search for lower states, in the DFT code (72 atoms): 181 s on 16 vCPUs (Intel Xeon).", "RPBE states of a free atom in the DFT code (1 atoms): 13 s on 8 vCPUs (AMD EPYC).", "RPBE points that settle a minimum, and its search for lower states, in the DFT code, 2 runs (73 atoms): 26 to 62 s each on one H100.", "RPBE points that settle a saddle, and its search for lower states, in the DFT code (73 atoms): 60 s on one H100."]}